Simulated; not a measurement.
{"formula": "Ag4SiO4", "space_group": "P4_2/n", "property": "point defect", "of": {"defect": "interstitial Ag"}, "method": {"name": "HSE06 supercell at one k-point, with the atoms held where r²SCAN left them after a search in PBEsol, and corrected for its size", "program": "VASP 6.6.1, with our DFT code for the band gap and the permittivities, and pydefect 0.10.1 for the correction", "known_error": "This sort of defect wasn't checked systematically, but donors' levels deeper than 0.1 eV were 0.3 eV from measured ones on average, and anion vacancies' 0.5 eV."}, "notes": ["Charges from +3 to −1 were calculated, in a supercell of 72 atoms whose images lie 10.5 Å apart. There, at one mean-value k-point, away from Γ, VASP relaxed eleven defect structures with PBEsol, and then, with r²SCAN, the best at each charge that the defect held. A relaxation stops, often at its first step in the second functional, once it is predicted to gain under 4 meV more in the first or 8 meV in the second, and that gain is counted. One that runs out of steps may have up to 50 meV left. The size correction (after Kumagai and Oba) uses a static permittivity of 8.6 to 9.1 by axis.", "Where Ag has a partly filled d or f shell, its levels are less sure, since its structures and spins come from semilocal functionals, and a hybrid too can misplace such a shell.", "Each charge's spin was chosen at a k-point that splits degenerate levels, and in PBEsol unless another came close there, so a higher one may be the true one. Only its likeliest places were calculated, so a lower one may have been missed. Only the nearest neighbours are listed, so longer bonds may be left out.", "The remaining notes are on the crystal's structure and ground state.", "r²SCAN puts Cu's and Ag's filled d levels too high, so such a compound's gap is typically 0.8 to 1.5 eV too narrow, and can close."], "caution": "Some of these results are doubtful; see the notes after them.", "values": {"host_band_gap_eV": 1.85, "stable_charges": [1, 0], "further_charges_may_be_stable": true, "transition_levels": [{"charges": "+1/0", "above_valence_band_eV": null, "below_conduction_band_eV": null}]}, "structure": {"origin_choice": 2, "cell": {"a": 7.415, "c": 4.758}, "sites": [["Ag", "8g", 0.0733, 0.6389, 0.208], ["Si", "2a", 0.25, 0.25, 0.25], ["O", "8g", 0.0794, 0.1871, 0.0549]], "relaxed_in": "r²SCAN", "starting_structure": "a measured one from the Crystallography Open Database"}, "ground_state": {"method": "r²SCAN", "program": "our DFT code", "energy_above_hull_meV_per_atom": 0, "magnetic_order": "none"}, "notes_on_the_results": {"notes": ["VASP then ran HSE06 on three of the defect's structures and on the perfect cell, with the atoms held. Those are the states that were stable in r²SCAN or might become so, with any other spin that lay lowest in PBEsol but that neither of the two could hold, and the hybrid hasn't tested any other charge. The valence-band top is the perfect cell's highest level, moved by r²SCAN's step from its k-point to the true top, and the gap of 1.8 eV is HSE06's by our DFT code.", "A carrier is widely spread in the hybrid. In so small a cell its exchange with itself and the size correction then make its level too deep, so that isn't settled.", "A charge of −1 isn't counted, since its last carriers are probably the band's own, which only so small a cell holds near the defect.", "As the Fermi level rises through the gap, the defect's charge seems to go from +1 to 0, then −1. (+1/0) isn't settled, and came out 1.52 eV above the valence-band top and 0.32 eV below the conduction-band bottom. (0/−1) isn't settled, and came out 1.78 eV above the valence-band top and 0.07 eV below the conduction-band bottom.", "Counting from the valence-band top, the study from r²SCAN's energies, in the same gap, has (+1/0) at 1.61 eV.", "At a charge of +1, it has 3 O at 2.30 to 2.48 Å and 4 Ag at 2.63 to 2.74 Å, and 2 Ag atoms have moved 0.6 to 0.8 Å away from it. At a charge of 0, with one unpaired electron and 55% of the atoms' spin on five Ag and three O, it has 3 O at 2.36 to 2.80 Å and 4 Ag at 2.61 to 2.81 Å, and 2 Ag atoms have moved 0.8 to 1.0 Å away from it. At a charge of −1, it has 4 O at 2.47 to 2.94 Å and 5 Ag at 2.60 to 2.97 Å, and 2 Ag atoms have moved 0.8 to 1.0 Å away from it.", "At a charge of 0 and −1 a carrier has a wide orbital, which in so small a cell gains up to 0.13 eV too much by exchange with itself, so it may be bound that much less."]}, "run_times": {"this_property": ["Our DFT code, r²SCAN single point (18 atoms, 45 k-points): 9 s on 4 vCPUs (AMD EPYC).", "Our DFT code, HSE06 single point with band energies (18 atoms, 54 k-points, bands at 2 k-points): 82 s on 16 vCPUs (AMD EPYC).", "Our DFT code, r²SCAN single point with band energies (18 atoms, 64 k-points, bands at 4 k-points): 10 s on 4 vCPUs (AMD EPYC).", "Our DFT code, r²SCAN DFPT Γ-point phonons, permittivity and Born charges with their ground state (18 atoms, 90 k-points, further k-points of its own for the field's response): 4.6 min on 4 vCPUs (Intel Xeon 6975P-C).", "pydefect, finite-size charge corrections, 13 runs: 2 to 3 s each on 4 vCPUs (AMD EPYC), summing to 29 s.", "Its runs, timed or not, include those on the perfect crystal, and the semilocal search for the defect's structures."]}}